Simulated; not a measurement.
{"series": "A free film of HfO2 with faces that come from the fluorite cube's {110}, 8 layers of cations thick, with its lattice free, bare", "what_changes": "the phase and its face", "about": "These values are gathered from the members' own records, and the series may have further members that aren't given here. A pair of members is compared in the methods that have both. The methods disagree on it if two put it in opposite orders, each by more than any stated margin, and it's otherwise too close to tell if one is within that margin. Signs are counted likewise. A percentage is null where the mean size is within the margin. Agreement between methods doesn't show that they're right.", "quantities": [{"quantity": "the mean surface energy of its two faces, in J/m²", "methods_and_checks": ["Single points, in VASP unless another code is named, on r²SCAN+rVV10 structures that the learned potential PET-MAD searched, at 0 K with static nuclei. One-shot HSE06 is HSE06's energy and levels on r²SCAN+rVV10's orbitals, without self-consistency. r²SCAN+rVV10's bare surface energies, as means over Wulff shapes, against 17 measured on oxides, nearly all by calorimetry on powders: 28% off on average (our mark is 25%), and 7 are too large in size; the changes between them are 79% off (mark 50%), and 37 of 49 go the right way. This missed our marks. The measurements disagree too: monoclinic ZrO2 has 3.45 J/m² by its heat of solution (Radha et al., 2009), and 1.93 by that of adsorbing water (Drazin and Castro, 2015). r²SCAN+rVV10's shifts of the outer atoms, against 18 from diffraction on TiO2, Al2O3, MgO and ZnO: 64% off on average (our mark is 40%), and 12 are too large in size; 16 of 18 have the right sign. This missed our marks. A search with twice the effort, from another seed, found a lower form, by over 0.02 J/m², in 0 of 40 bare films that keep their phase. The largest gain was 0.00 J/m², or 0% of their mean surface energy. The records give the forms so found, but a film with no such start may have missed as much."], "members": [{"member": "monoclinic (P2₁/c), (-101)", "r²SCAN+rVV10": 1.768, "r²SCAN": 1.543, "PBEsol": 1.411, "LDA": 1.603, "one-shot HSE06": 1.402, "HSE06": 1.397}, {"member": "monoclinic (P2₁/c), (011)", "r²SCAN+rVV10": 1.96, "r²SCAN": 1.727, "PBEsol": 1.612, "LDA": 1.809, "one-shot HSE06": 1.588, "HSE06": 1.583}, {"member": "monoclinic (P2₁/c), (110)", "r²SCAN+rVV10": 1.865, "r²SCAN": 1.624, "PBEsol": 1.5, "LDA": 1.696, "one-shot HSE06": 1.478, "HSE06": 1.472}, {"member": "polar orthorhombic (Pca2₁), (011)", "note": "It has left its phase, as it was cut."}, {"member": "polar orthorhombic (Pca2₁), (101)", "note": "It has left its phase, as it was cut, and its middle fits the monoclinic (P2₁/c) crystal."}, {"member": "polar orthorhombic (Pca2₁), (110)", "r²SCAN+rVV10": 2.055, "r²SCAN": 1.798, "PBEsol": 1.664, "LDA": 1.871, "one-shot HSE06": 1.65, "HSE06": 1.643}, {"member": "tetragonal (P4₂/nmc), (100)", "note": "It has left its phase, as it was cut. DFT relaxed no start in that phase."}, {"member": "tetragonal (P4₂/nmc), (112)", "note": "It has left its phase, as it was cut."}], "agreement": {"margin": 0.02, "all methods": {"on_each_member's_sign": {"agree": 4, "disagree": 0}, "on_each_pair's_order": {"agree": 6, "disagree": 0}}, "r²SCAN against r²SCAN+rVV10": {"on_each_member's_sign": {"agree": 4, "disagree": 0}, "on_each_pair's_order": {"agree": 6, "disagree": 0}, "mean_difference": -0.239, "mean_absolute_difference_as_percent_of_the_mean_size": 12.5, "mean_absolute_difference_in_changes_between_members_as_percent_of_their_mean_size": 10.9}, "PBEsol against r²SCAN+rVV10": {"on_each_member's_sign": {"agree": 4, "disagree": 0}, "on_each_pair's_order": {"agree": 6, "disagree": 0}, "mean_difference": -0.365, "mean_absolute_difference_as_percent_of_the_mean_size": 19.1, "mean_absolute_difference_in_changes_between_members_as_percent_of_their_mean_size": 14.3}, "LDA against r²SCAN+rVV10": {"on_each_member's_sign": {"agree": 4, "disagree": 0}, "on_each_pair's_order": {"agree": 6, "disagree": 0}, "mean_difference": -0.167, "mean_absolute_difference_as_percent_of_the_mean_size": 8.7, "mean_absolute_difference_in_changes_between_members_as_percent_of_their_mean_size": 10.8}, "one-shot HSE06 against r²SCAN+rVV10": {"on_each_member's_sign": {"agree": 4, "disagree": 0}, "on_each_pair's_order": {"agree": 6, "disagree": 0}, "mean_difference": -0.383, "mean_absolute_difference_as_percent_of_the_mean_size": 20.0, "mean_absolute_difference_in_changes_between_members_as_percent_of_their_mean_size": 13.8}, "HSE06 against r²SCAN+rVV10": {"on_each_member's_sign": {"agree": 4, "disagree": 0}, "on_each_pair's_order": {"agree": 6, "disagree": 0}, "mean_difference": -0.388, "mean_absolute_difference_as_percent_of_the_mean_size": 20.3, "mean_absolute_difference_in_changes_between_members_as_percent_of_their_mean_size": 14.5}}}, {"quantity": "the film's energy over the compound's usual crystal, in meV per cation", "methods_and_checks": ["Single points, in VASP unless another code is named, on r²SCAN+rVV10 structures that the learned potential PET-MAD searched, at 0 K with static nuclei. One-shot HSE06 is HSE06's energy and levels on r²SCAN+rVV10's orbitals, without self-consistency. r²SCAN+rVV10's bare surface energies, as means over Wulff shapes, against 17 measured on oxides, nearly all by calorimetry on powders: 28% off on average (our mark is 25%), and 7 are too large in size; the changes between them are 79% off (mark 50%), and 37 of 49 go the right way. This missed our marks. The measurements disagree too: monoclinic ZrO2 has 3.45 J/m² by its heat of solution (Radha et al., 2009), and 1.93 by that of adsorbing water (Drazin and Castro, 2015). r²SCAN+rVV10's shifts of the outer atoms, against 18 from diffraction on TiO2, Al2O3, MgO and ZnO: 64% off on average (our mark is 40%), and 12 are too large in size; 16 of 18 have the right sign. This missed our marks. A search with twice the effort, from another seed, found a lower form, by over 0.02 J/m², in 0 of 40 bare films that keep their phase. The largest gain was 0.00 J/m², or 0% of their mean surface energy. The records give the forms so found, but a film with no such start may have missed as much."], "members": [{"member": "monoclinic (P2₁/c), (-101)", "r²SCAN+rVV10": 478.5, "r²SCAN": 417.7, "PBEsol": 382.0, "LDA": 433.7, "one-shot HSE06": 379.4, "HSE06": 378.2}, {"member": "monoclinic (P2₁/c), (011)", "r²SCAN+rVV10": 570.0, "r²SCAN": 502.3, "PBEsol": 468.8, "LDA": 526.2, "one-shot HSE06": 461.8, "HSE06": 460.4}, {"member": "monoclinic (P2₁/c), (110)", "r²SCAN+rVV10": 551.1, "r²SCAN": 479.9, "PBEsol": 443.2, "LDA": 501.0, "one-shot HSE06": 436.8, "HSE06": 435.0}, {"member": "polar orthorhombic (Pca2₁), (011)", "note": "It has left its phase, as it was cut.", "r²SCAN+rVV10": 456.8, "r²SCAN": 393.4, "PBEsol": 350.5, "LDA": 401.0, "one-shot HSE06": 353.0, "HSE06": 351.1}, {"member": "polar orthorhombic (Pca2₁), (101)", "note": "It has left its phase, as it was cut, and its middle fits the monoclinic (P2₁/c) crystal.", "r²SCAN+rVV10": 478.3, "r²SCAN": 417.4, "PBEsol": 381.6, "LDA": 433.4, "one-shot HSE06": 379.7, "HSE06": 378.5}, {"member": "polar orthorhombic (Pca2₁), (110)", "r²SCAN+rVV10": 629.7, "r²SCAN": 573.6, "PBEsol": 533.7, "LDA": 581.1, "one-shot HSE06": 541.7, "HSE06": 540.2}, {"member": "tetragonal (P4₂/nmc), (100)", "note": "It has left its phase, as it was cut. DFT relaxed no start in that phase.", "r²SCAN+rVV10": 456.8, "r²SCAN": 393.4, "PBEsol": 350.6, "LDA": 401.1, "one-shot HSE06": 353.3, "HSE06": 351.4}, {"member": "tetragonal (P4₂/nmc), (112)", "note": "It has left its phase, as it was cut.", "r²SCAN+rVV10": 564.3, "r²SCAN": 509.7, "PBEsol": 466.7, "LDA": 513.1, "one-shot HSE06": 475.0, "HSE06": 474.0}], "agreement": {"margin": 3.0, "all methods": {"on_each_member's_sign": {"agree": 8, "disagree": 0}, "on_each_pair's_order": {"agree": 25, "disagree": 1, "too_close_to_tell": 2}}, "r²SCAN against r²SCAN+rVV10": {"on_each_member's_sign": {"agree": 8, "disagree": 0}, "on_each_pair's_order": {"agree": 25, "disagree": 1, "too_close_to_tell": 2}, "mean_difference": -62.3, "mean_absolute_difference_as_percent_of_the_mean_size": 11.9, "mean_absolute_difference_in_changes_between_members_as_percent_of_their_mean_size": 8.8}, "PBEsol against r²SCAN+rVV10": {"on_each_member's_sign": {"agree": 8, "disagree": 0}, "on_each_pair's_order": {"agree": 25, "disagree": 0, "too_close_to_tell": 3}, "mean_difference": -101.0, "mean_absolute_difference_as_percent_of_the_mean_size": 19.3, "mean_absolute_difference_in_changes_between_members_as_percent_of_their_mean_size": 7.8}, "LDA against r²SCAN+rVV10": {"on_each_member's_sign": {"agree": 8, "disagree": 0}, "on_each_pair's_order": {"agree": 26, "disagree": 0, "too_close_to_tell": 2}, "mean_difference": -49.4, "mean_absolute_difference_as_percent_of_the_mean_size": 9.4, "mean_absolute_difference_in_changes_between_members_as_percent_of_their_mean_size": 7.5}, "one-shot HSE06 against r²SCAN+rVV10": {"on_each_member's_sign": {"agree": 8, "disagree": 0}, "on_each_pair's_order": {"agree": 25, "disagree": 1, "too_close_to_tell": 2}, "mean_difference": -101.0, "mean_absolute_difference_as_percent_of_the_mean_size": 19.2, "mean_absolute_difference_in_changes_between_members_as_percent_of_their_mean_size": 14.2}, "HSE06 against r²SCAN+rVV10": {"on_each_member's_sign": {"agree": 8, "disagree": 0}, "on_each_pair's_order": {"agree": 25, "disagree": 1, "too_close_to_tell": 2}, "mean_difference": -102.0, "mean_absolute_difference_as_percent_of_the_mean_size": 19.5, "mean_absolute_difference_in_changes_between_members_as_percent_of_their_mean_size": 14.5}}}, {"quantity": "the film's gap, in eV", "methods_and_checks": ["Single points, in VASP unless another code is named, on r²SCAN+rVV10 structures that the learned potential PET-MAD searched, at 0 K with static nuclei. One-shot HSE06 is HSE06's energy and levels on r²SCAN+rVV10's orbitals, without self-consistency. The crystals' ionisation energies in HSE06, one-shot or self-consistent, against 9 from photoemission on oxides and GaN: 7% off on average (our mark is 10%), and 3 are too large in size; the changes between them are 71% off (mark 50%), and 24 of 27 go the right way. This missed our marks. A search with twice the effort, from another seed, found a lower form, by over 0.02 J/m², in 0 of 40 bare films that keep their phase. The largest gain was 0.00 J/m², or 0% of their mean surface energy. The records give the forms so found, but a film with no such start may have missed as much. One-shot gaps are wider than self-consistent ones by 10% in TiO2, 32% in CeO2, and within 5% of them in our other compounds that had both."], "members": [{"member": "monoclinic (P2₁/c), (-101)", "r²SCAN+rVV10": 4.65, "one-shot HSE06": 5.86, "HSE06": 5.76}, {"member": "monoclinic (P2₁/c), (011)", "r²SCAN+rVV10": 4.53, "one-shot HSE06": 5.53, "HSE06": 5.4}, {"member": "monoclinic (P2₁/c), (110)", "r²SCAN+rVV10": 4.41, "one-shot HSE06": 5.43, "HSE06": 5.3}, {"member": "polar orthorhombic (Pca2₁), (011)", "note": "It has left its phase, as it was cut.", "r²SCAN+rVV10": 4.7, "one-shot HSE06": 5.9, "HSE06": 5.81}, {"member": "polar orthorhombic (Pca2₁), (101)", "note": "It has left its phase, as it was cut, and its middle fits the monoclinic (P2₁/c) crystal.", "r²SCAN+rVV10": 4.64, "one-shot HSE06": 5.86, "HSE06": 5.76}, {"member": "polar orthorhombic (Pca2₁), (110)", "r²SCAN+rVV10": 4.36, "one-shot HSE06": 5.34, "HSE06": 5.21}, {"member": "tetragonal (P4₂/nmc), (100)", "note": "It has left its phase, as it was cut. DFT relaxed no start in that phase.", "r²SCAN+rVV10": 4.7, "one-shot HSE06": 5.9, "HSE06": 5.81}, {"member": "tetragonal (P4₂/nmc), (112)", "note": "It has left its phase, as it was cut.", "r²SCAN+rVV10": 4.31, "one-shot HSE06": 5.56, "HSE06": 5.44}], "agreement": {"margin": 0.05, "all methods": {"on_each_member's_sign": {"agree": 8, "disagree": 0}, "on_each_pair's_order": {"agree": 18, "disagree": 1, "too_close_to_tell": 9}}, "one-shot HSE06 against r²SCAN+rVV10": {"on_each_member's_sign": {"agree": 8, "disagree": 0}, "on_each_pair's_order": {"agree": 18, "disagree": 1, "too_close_to_tell": 9}, "mean_difference": 1.14, "mean_absolute_difference_as_percent_of_the_mean_size": 25.0, "mean_absolute_difference_in_changes_between_members_as_percent_of_their_mean_size": 67.7}, "HSE06 against r²SCAN+rVV10": {"on_each_member's_sign": {"agree": 8, "disagree": 0}, "on_each_pair's_order": {"agree": 18, "disagree": 1, "too_close_to_tell": 9}, "mean_difference": 1.02, "mean_absolute_difference_as_percent_of_the_mean_size": 22.6, "mean_absolute_difference_in_changes_between_members_as_percent_of_their_mean_size": 73.6}}}, {"quantity": "the crystal's ionisation energy through the film's faces, as their mean, in eV", "methods_and_checks": ["Single points, in VASP unless another code is named, on r²SCAN+rVV10 structures that the learned potential PET-MAD searched, at 0 K with static nuclei. One-shot HSE06 is HSE06's energy and levels on r²SCAN+rVV10's orbitals, without self-consistency. The crystals' ionisation energies in HSE06, one-shot or self-consistent, against 9 from photoemission on oxides and GaN: 7% off on average (our mark is 10%), and 3 are too large in size; the changes between them are 71% off (mark 50%), and 24 of 27 go the right way. This missed our marks. A search with twice the effort, from another seed, found a lower form, by over 0.02 J/m², in 0 of 40 bare films that keep their phase. The largest gain was 0.00 J/m², or 0% of their mean surface energy. The records give the forms so found, but a film with no such start may have missed as much. One-shot gaps are wider than self-consistent ones by 10% in TiO2, 32% in CeO2, and within 5% of them in our other compounds that had both."], "members": [{"member": "monoclinic (P2₁/c), (-101)", "r²SCAN+rVV10": 7.12, "one-shot HSE06": 7.86, "HSE06": 7.82}, {"member": "monoclinic (P2₁/c), (011)", "r²SCAN+rVV10": 6.44, "one-shot HSE06": 7.18, "HSE06": 7.11}, {"member": "monoclinic (P2₁/c), (110)", "r²SCAN+rVV10": 6.24, "one-shot HSE06": 6.98, "HSE06": 6.91}, {"member": "polar orthorhombic (Pca2₁), (011)", "note": "It has left its phase, as it was cut."}, {"member": "polar orthorhombic (Pca2₁), (101)", "note": "It has left its phase, as it was cut, and its middle fits the monoclinic (P2₁/c) crystal."}, {"member": "polar orthorhombic (Pca2₁), (110)", "r²SCAN+rVV10": 6.32, "one-shot HSE06": 7.07, "HSE06": 7.0}, {"member": "tetragonal (P4₂/nmc), (100)", "note": "It has left its phase, as it was cut. DFT relaxed no start in that phase."}, {"member": "tetragonal (P4₂/nmc), (112)", "note": "It has left its phase, as it was cut."}], "agreement": {"margin": 0.05, "all methods": {"on_each_member's_sign": {"agree": 4, "disagree": 0}, "on_each_pair's_order": {"agree": 6, "disagree": 0}}, "one-shot HSE06 against r²SCAN+rVV10": {"on_each_member's_sign": {"agree": 4, "disagree": 0}, "on_each_pair's_order": {"agree": 6, "disagree": 0}, "mean_difference": 0.742, "mean_absolute_difference_as_percent_of_the_mean_size": 11.4, "mean_absolute_difference_in_changes_between_members_as_percent_of_their_mean_size": 1.1}, "HSE06 against r²SCAN+rVV10": {"on_each_member's_sign": {"agree": 4, "disagree": 0}, "on_each_pair's_order": {"agree": 6, "disagree": 0}, "mean_difference": 0.68, "mean_absolute_difference_as_percent_of_the_mean_size": 10.4, "mean_absolute_difference_in_changes_between_members_as_percent_of_their_mean_size": 3.6}}}, {"quantity": "the mean strain of the free lattice, in per cent", "methods_and_checks": ["Single points, in VASP unless another code is named, on r²SCAN+rVV10 structures that the learned potential PET-MAD searched, at 0 K with static nuclei. One-shot HSE06 is HSE06's energy and levels on r²SCAN+rVV10's orbitals, without self-consistency. It hasn't been checked against measurements. A search with twice the effort, from another seed, found a lower form, by over 0.02 J/m², in 0 of 40 bare films that keep their phase. The largest gain was 0.00 J/m², or 0% of their mean surface energy. The records give the forms so found, but a film with no such start may have missed as much."], "members": [{"member": "monoclinic (P2₁/c), (-101)", "r²SCAN+rVV10": -0.49}, {"member": "monoclinic (P2₁/c), (011)", "r²SCAN+rVV10": -0.02}, {"member": "monoclinic (P2₁/c), (110)", "r²SCAN+rVV10": 0.19}, {"member": "polar orthorhombic (Pca2₁), (011)", "note": "It has left its phase, as it was cut.", "r²SCAN+rVV10": -1.33}, {"member": "polar orthorhombic (Pca2₁), (101)", "note": "It has left its phase, as it was cut, and its middle fits the monoclinic (P2₁/c) crystal.", "r²SCAN+rVV10": -2.6}, {"member": "polar orthorhombic (Pca2₁), (110)", "r²SCAN+rVV10": 0.29}, {"member": "tetragonal (P4₂/nmc), (100)", "note": "It has left its phase, as it was cut. DFT relaxed no start in that phase.", "r²SCAN+rVV10": -0.81}, {"member": "tetragonal (P4₂/nmc), (112)", "note": "It has left its phase, as it was cut.", "r²SCAN+rVV10": -2.54}]}, {"quantity": "the vacuum's level beside the polarisation's negative face, over that beside its positive one, in eV", "methods_and_checks": ["Single points, in VASP unless another code is named, on r²SCAN+rVV10 structures that the learned potential PET-MAD searched, at 0 K with static nuclei. One-shot HSE06 is HSE06's energy and levels on r²SCAN+rVV10's orbitals, without self-consistency. It hasn't been checked against measurements. A search with twice the effort, from another seed, found a lower form, by over 0.02 J/m², in 0 of 40 bare films that keep their phase. The largest gain was 0.00 J/m², or 0% of their mean surface energy. The records give the forms so found, but a film with no such start may have missed as much."], "members": [{"member": "polar orthorhombic (Pca2₁), (011)", "note": "It has left its phase, as it was cut.", "r²SCAN+rVV10": 0.0, "r²SCAN": 0.0, "PBEsol": 0.0, "LDA": 0.0}, {"member": "polar orthorhombic (Pca2₁), (101)", "note": "It has left its phase, as it was cut, and its middle fits the monoclinic (P2₁/c) crystal.", "r²SCAN+rVV10": 0.01, "r²SCAN": 0.01, "PBEsol": 0.01, "LDA": 0.01}], "agreement": {"margin": 0.05, "all methods": {"on_each_member's_sign": {"agree": 0, "disagree": 0, "too_close_to_tell": 2}, "on_each_pair's_order": {"agree": 0, "disagree": 0, "too_close_to_tell": 1}}, "r²SCAN against r²SCAN+rVV10": {"on_each_member's_sign": {"agree": 0, "disagree": 0, "too_close_to_tell": 2}, "on_each_pair's_order": {"agree": 0, "disagree": 0, "too_close_to_tell": 1}, "mean_difference": 0.0, "mean_absolute_difference_as_percent_of_the_mean_size": null, "mean_absolute_difference_in_changes_between_members_as_percent_of_their_mean_size": null}, "PBEsol against r²SCAN+rVV10": {"on_each_member's_sign": {"agree": 0, "disagree": 0, "too_close_to_tell": 2}, "on_each_pair's_order": {"agree": 0, "disagree": 0, "too_close_to_tell": 1}, "mean_difference": 0.0, "mean_absolute_difference_as_percent_of_the_mean_size": null, "mean_absolute_difference_in_changes_between_members_as_percent_of_their_mean_size": null}, "LDA against r²SCAN+rVV10": {"on_each_member's_sign": {"agree": 0, "disagree": 0, "too_close_to_tell": 2}, "on_each_pair's_order": {"agree": 0, "disagree": 0, "too_close_to_tell": 1}, "mean_difference": 0.0, "mean_absolute_difference_as_percent_of_the_mean_size": null, "mean_absolute_difference_in_changes_between_members_as_percent_of_their_mean_size": null}}}]}